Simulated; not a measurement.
{"fragment": "cyclo[CH2CH2CH2CH2CH2CH2CHCH]", "formula": "C8H14", "face": "IrAl(110)", "about": "Part of a network of reactions for the thermal atomic layer deposition of IrAl on itself. The slab was cut from the crystal at rev-vdW-DF2's lattice (a = 3.006 Å), and is 6.5 Å thick, with its lowest 50% of atoms held and Al and Ir outermost. In rev-vdW-DF2 it had the lowest surface energy, by only 1 to 3%, of 8 endings of 5 low-index faces that aren't polar, each in its smallest cell, at chemical potentials midway between those of the film's equilibria with its two neighbouring solids. In rev-vdW-DF2's tests of this slab with Cl, CO and an adatom, a finer k-mesh than the energies' moved an energy of adsorption by up to 0.04 eV (2.2%), a wider cell (where the site was the same) by 0.02 eV (1.0%), and more held layers by 0.08 eV (4.1%), where the percentages are of those energies' mean size.", "method": "Plane-wave PAW DFT. rev-vdW-DF2 made the structures and vibrations, from starts that learned potentials proposed, and r²SCAN+rVV10, optB88-vdW and RPBE are single points on those structures. optB88-vdW is close kin to rev-vdW-DF2, so their agreement shows little, and RPBE has no dispersion, so it binds large fragments too weakly. A star marks what is adsorbed. Each fragment is alone in its cell on a clean face, where a film that grows is crowded and rough. Energies are electronic, with no zero-point energy unless they say so. The slab is Al32Ir32, with its lowest 32 atoms held, in a cell of 1.02 nm² by 25 Å, with a dipole correction. Its k-mesh is 2×2 shifted for structures and 3×3 for energies, which are extrapolated from a Gaussian smearing of 0.2 eV. Each energy had a search for lower electronic states. rev-vdW-DF2's also tested for a magnet, and the other methods have spin only where it found one. Free molecules and solids were relaxed in rev-vdW-DF2 too, in cells and meshes of their own, and each method has one cutoff for them and the slab. Atoms count as bonded within 1.22 times the sum of their covalent radii plus 0.1 Å, and hollows of different stacking aren't told apart. Wavenumbers are with the slab held still, so by the reduced mass the stretch of a bond to one of its atoms is too low, by up to about half where that atom is much the lighter.", "search": "The learned potential PET-MAD relaxed 112 starts, which were made by docking it at random sites. It then tried 96 changes to the lowest. Another learned potential relaxed 144 more starts. DFT relaxed 3 of the proposed structures.", "known_errors": ["Against 9 binding energies of H, O and small molecules on Ru, Rh and Ir, derived from measurements, the mean absolute error was 0.33 eV (29% of the mean size) in rev-vdW-DF2, 0.49 (43%) in r²SCAN+rVV10, 0.33 (29%) in optB88-vdW and 0.29 (25%) in RPBE. In rev-vdW-DF2, all of them were too strong. RPBE's error is mostly that of NH₃ and two alkanes, which it binds too weakly or not at all. In rev-vdW-DF2, 7 differences between them of over 0.2 eV (0.61 on average) were 25% off, and 100% had the right sign. So rev-vdW-DF2 missed our pass mark (0.2 eV and 25%, with differences under 50% off and 85% right in sign). Trends between faces are barely tested. No measured case had a halogen, a precursor or a large ligand, or was on Mo or a compound.", "A random 75 early fragments were searched again, about three times as hard and from another seed. In rev-vdW-DF2 that found a state over 0.1 eV lower (3% of a mean formation energy) in 6 of them, by at most 0.8 eV. The larger ones among them had had about 50 to 65 starts on PET-MAD, where later ones have 112."], "adsorption_energy_eV": {"reaction": "cyclo[CH2CH2CH2CH2CH2CH2CHCH](g) → cyclo[CH2CH2CH2CH2CH2CH2CHCH]*", "rev-vdW-DF2": -1.6, "r²SCAN+rVV10": -1.86, "optB88-vdW": -1.55, "RPBE": -0.38, "range": "1.48 eV, 110% of their mean size (0.31 eV without RPBE)", "signs": "agree"}, "formation_energy_eV": {"reaction": "8 CH4(g) → cyclo[CH2CH2CH2CH2CH2CH2CHCH]* + 9 H2(g)", "rev-vdW-DF2": 5.26, "r²SCAN+rVV10": 5.87, "optB88-vdW": 5.27, "RPBE": 7.69, "range": "2.43 eV, 40% of their mean size (0.61 eV without RPBE)", "signs": "agree"}, "desorption": {"about": "Whole, by detailed balance with an ideal gas, assuming that every collision sticks with no barrier, on 15 sites a nm². It may react sooner. The adsorbate's atoms vibrate harmonically on a rigid slab, with imaginary modes and those under 50 cm⁻¹ raised to that, which understates the entropy of what is loosely bound.", "°C": [200, 300, 400], "rev-vdW-DF2_zero_point_change_on_adsorbing_eV": 0.03, "free_energy_of_adsorption_at_10_Pa_eV": {"rev-vdW-DF2": [-0.19, 0.09, 0.37], "r²SCAN+rVV10": [-0.45, -0.17, 0.11], "optB88-vdW": [-0.15, 0.14, 0.42]}, "log10_rate_constant_per_s": {"rev-vdW-DF2": [1.8, 4.7, 6.6], "r²SCAN+rVV10": [-0.9, 2.4, 4.7], "optB88-vdW": [2.3, 5.0, 6.9], "range": [3.2, 2.6, 2.2]}, "unbound_at_this_structure_or_too_weakly_bound_for_a_rate_in": ["RPBE"]}, "in_rev-vdW-DF2": {"bonded": "C to 1 Ir (×2)", "bonds_to_the_slab_Å": {"C1–Ir(s)": [2.24], "C3–Ir(s)": [2.23]}, "own_bonds_Å": {"C1–C3": 1.44, "C3–C5": 1.51, "C5–C8": 1.54, "C8–C11": 1.53, "C11–C14": 1.54, "C14–C17": 1.53, "C1–C20": 1.51, "C17–C20": 1.54}, "bader_charge_e": -0.18, "bader_charges_e": {"C1": -0.12, "C3": -0.12, "C5": 0.03, "C8": 0.05, "C11": 0.04, "C14": 0.04, "C17": 0.05, "C20": 0.02}, "work_function_eV": {"clean": 5.22, "with_it": 4.31}, "d_band_centre_of_the_bonded_atoms_when_clean_eV": -1.69, "largest_move_of_a_slab_atom_Å": 0.23, "wavenumbers_cm-1": "40 45 56 130 139 153 181 231 260 288 351 413 447 508 521 586 732 752 802 837 863 869 943 957 973 976 1006 1031 1055 1079 1104 1135 1159 1191 1202 1229 1243 1270 1280 1305 1321 1326 1336 1345 1349 1400 1412 1430 1431 1435 1445 1448 2855 2863 2910 2916 2918 2919 2927 2932 2943 2950 2956 2958 2970 2975", "poses_and_their_eV_above_it_on_the_structures_mesh": [["C to 1 Ir (×2)", 0.0], ["C to 1 Ir (×2)", 0.07]], "structure_Å": "C1 0.00 0.00 2.10; H2 0.96 0.53 2.25; C3 -1.15 0.86 2.08; H4 -0.91 1.93 2.21; C5 -2.43 0.48 2.80; H6 -3.31 0.92 2.30; H7 -2.57 -0.61 2.78; C8 -2.42 1.01 4.24; H9 -2.54 2.11 4.20; H10 -3.32 0.62 4.75; C11 -1.18 0.68 5.07; H12 -1.34 1.09 6.08; H13 -0.31 1.22 4.67; C14 -0.85 -0.82 5.18; H15 -1.75 -1.43 4.99; H16 -0.55 -1.05 6.22; C17 0.29 -1.32 4.28; H18 0.55 -2.35 4.58; H19 1.19 -0.71 4.46; C20 0.00 -1.36 2.77; H21 0.81 -1.97 2.31; H22 -0.94 -1.90 2.58; Ir(s) -0.68 0.25 -0.02"}, "run_times": ["a search for a fragment's poses with the learned potential PET-MAD (86 atoms): 440 s on 16 vCPUs (AMD EPYC).", "relaxations with a learned potential, and not DFT (86 atoms): 29 s on one shared H100.", "rev-vdW-DF2 relaxation of a slab, 4 runs (64 to 86 atoms): 18 to 474 s each on 16 vCPUs (AMD EPYC, Intel Xeon).", "rev-vdW-DF2 single point on a slab, with a search for lower electronic states, 3 runs (64 to 86 atoms): 13 to 636 s each on 16 vCPUs (AMD EPYC, Intel Xeon).", "r²SCAN+rVV10 single point on a slab, with a search for lower electronic states, 2 runs (64 to 86 atoms): 79 to 93 s each on 16 vCPUs (AMD EPYC).", "optB88-vdW single point on a slab, with a search for lower electronic states, 2 runs (64 to 86 atoms): 30 to 47 s each on 16 vCPUs (AMD EPYC).", "RPBE single point on a slab, with a search for lower electronic states, 2 runs (64 to 86 atoms): 19 to 27 s each on 16 vCPUs (AMD EPYC).", "rev-vdW-DF2 force constants of an adsorbate by finite differences in the DFT code, 4 runs (86 atoms): 350 to 1,336 s each on 16 vCPUs (AMD EPYC, Intel Xeon)."]}